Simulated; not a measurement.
{"formula": "TiNbB2", "space_group": "Amm2", "property": "electric field gradients and quadrupole couplings", "method": {"name": "r²SCAN", "program": "dft", "known_error": "In our tests on 74 crystals, 83 quadrupole couplings of various elements lay typically 10% from the measured ones, and within 25% four times in five, though small ones can be far off."}, "notes": ["The gradients are for atoms at rest. Vzz is the tensor's principal value of largest size. A coupling is the size of eQVzz/h, for the isotope's tabulated quadrupole moment Q (Stone, IAEA, INDC(NDS)-0833, 2021). A site's number counts its element's sites in the structure's order."], "caution": "Some of these results are doubtful; see the notes after them.", "values": {"sites": {"Ti": {"Vzz_1e21_V_per_m2": 1.46, "asymmetry": 0.55, "isotope": "49Ti", "quadrupole_coupling_size_MHz": 8.72, "highest_NQR_line_MHz": 1.81}, "Nb": {"Vzz_1e21_V_per_m2": -3.99, "asymmetry": 0.74, "isotope": "93Nb", "quadrupole_coupling_size_MHz": 30.9, "highest_NQR_line_MHz": 4.91}, "B1": {"Vzz_1e21_V_per_m2": -0.19, "asymmetry": 0.06, "Vzz_axis": "along b", "isotope": "11B", "quadrupole_coupling_size_MHz": 0.185, "highest_NQR_line_MHz": 0.093}, "B2": {"Vzz_1e21_V_per_m2": 0.22, "asymmetry": 0.39, "Vzz_axis": "along a", "isotope": "11B", "quadrupole_coupling_size_MHz": 0.217, "highest_NQR_line_MHz": 0.111}}}, "structure": {"cell": {"a": 3.095, "b": 3.286, "c": 8.648}, "sites": [["Ti", "2a", 0, 0, 0], ["Nb", "2b", 0.5, 0, 0.2905], ["B", "2a", 0, 0, 0.7012], ["B", "2b", 0.5, 0, 0.5861]], "relaxed_in": "r²SCAN", "starting_structure": "a calculated one from the Materials Project"}, "ground_state": {"method": "r²SCAN", "program": "dft", "energy_above_hull_meV_per_atom": 0, "magnetic_order": "none"}, "notes_on_the_results": {"notes": ["By Löwdin's projections, B1's p orbital along the axis of Vzz holds 0.94 electrons, and the two across it 0.88 each on average; B2's p orbital along the axis of Vzz holds 0.83 electrons, and the two across it 0.94 each on average. These counts move charge from anions to cations, so they compare only between sites with like neighbours, and to about 0.03 electron. In our tests an imbalance of under 0.2 electron followed the gradient poorly.", "At Ti and Nb, a coarser mesh of k-points may change the gradient by up to a quarter, or by 0.04 × 10²¹ V/m² where it is small."]}, "run_times": {"this_property": ["r²SCAN single point with electric field gradients, 2 runs (4 atoms): 12 s (9,000 k-points) and 21 s (23,322 k-points) on 16 vCPUs (AMD EPYC).", "r²SCAN single point (4 atoms, 4,800 k-points): 37 s on 4 vCPUs (AMD EPYC).", "Together these used 11 vCPU-minutes."]}}